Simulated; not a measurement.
{"formula": "CuGe2P3", "space_group": "Cc", "property": "Seebeck coefficient against doping and temperature", "of": {"carriers": "electrons"}, "method": {"name": "Boltzmann equation at a constant relaxation time, on r²SCAN's bands with spin–orbit coupling", "program": "The DFT code and BoltzTraP2 26.3.1", "known_error": "In our tests on 18 doped crystals with gaps under 1 eV in r²SCAN, it missed 76 measured coefficients by 24 μV/K in the median, and nine in ten by under 100."}, "notes": ["BoltzTraP2 interpolated the bands from 657 k-points that symmetry leaves distinct, and misses further points near the edges by about 3 meV.", "The undoped values hang on the gap, and the coefficient above all on the assumption that electrons and holes have the same relaxation time.", "Each mass is that of one parabolic band with as many electrons and the same conductivity or Seebeck coefficient. Those are of the electrons alone, and count the undoped crystal's own among them.", "The values without an axis are for grains of all orientations side by side. In so low a symmetry the axes are the conductivity's principal ones, which are found anew at each doping and temperature.", "While one sign of carrier conducts, the coefficient depends on how the relaxation time changes with energy, and not on its length. The second set of values has scattering in proportion to the density of states, which in doped crystals missed measurements by more, nearly always falling short, and sometimes had the wrong sign.", "Doping only moves the Fermi level in the static crystal's bands, which is crude at 10²¹ per cm³. Phonon drag and polarons are left out, and whether the crystal can be so doped or so heated isn't calculated."], "caution": "Some of these results are doubtful; see the notes after them.", "structure": {"cell": {"a": 6.535, "b": 11.348, "c": 6.549, "beta": 109.2}, "sites": [["Cu", "4a", 0, 0.0843, 0], ["Ge", "4a", 0.0035, 0.2477, 0.4945], ["Ge", "4a", 0.4824, 0.0823, 0.493], ["P", "4a", 0.1103, 0.078, 0.3638], ["P", "4a", 0.1195, 0.2469, 0.8781], ["P", "4a", 0.1354, 0.4179, 0.3748]], "relaxed_in": "r²SCAN", "starting_structure": "a calculated one from the Alexandria database"}, "values": {"net_doping_per_cm3": [1e+18, 1e+19, 1e+20, 1e+21], "seebeck_coefficient_microvolt_per_K": {"300 K": [-318, -166, -59, -41], "600 K": [-48, -201, -127, -80], "900 K": [-25, -93, -185, -112]}, "seebeck_coefficient_with_scattering_by_density_of_states_microvolt_per_K": {"300 K": [-275, -115, -14, -7], "600 K": [-137, -160, -38, -1], "900 K": [-92, -110, -70, -2]}, "seebeck_coefficient_by_axis_microvolt_per_K": {"best conducting": {"300 K": [-319, -172, -66, -37], "600 K": [30, -202, -134, -72], "900 K": [24, -63, -188, -102]}, "second": {"300 K": [-334, -163, -51, -49], "600 K": [-128, -227, -114, -94], "900 K": [-68, -97, -179, -128]}, "third": {"300 K": [-300, -158, -48, -43], "600 K": [-193, -172, -122, -85], "900 K": [-132, -174, -184, -122]}}, "conductivity_over_relaxation_time_1e18_per_ohm_m_s": {"300 K": [0.14, 1.3, 10, 63], "600 K": [0.79, 1.4, 9.7, 62], "900 K": [2.6, 2.8, 8.9, 60]}, "conductivity_over_relaxation_time_by_axis_1e18_per_ohm_m_s": {"best conducting": {"300 K": [0.21, 1.9, 17, 110], "600 K": [1.4, 2.2, 16, 110], "900 K": [4.7, 4.9, 15, 100]}, "second": {"300 K": [0.11, 1.0, 7.3, 43], "600 K": [0.54, 0.97, 6.6, 44], "900 K": [1.8, 2.0, 5.9, 43]}, "third": {"300 K": [0.11, 0.96, 6.2, 38], "600 K": [0.45, 0.97, 5.9, 38], "900 K": [1.4, 1.7, 5.7, 38]}}, "undoped_seebeck_coefficient_microvolt_per_K": {"300 K": -10, "600 K": -10, "900 K": -16}, "undoped_seebeck_coefficient_with_scattering_by_density_of_states_microvolt_per_K": {"300 K": -160, "600 K": -121, "900 K": -89}, "undoped_seebeck_coefficient_by_axis_microvolt_per_K": {"best conducting": {"300 K": 161, "600 K": 77, "900 K": 34}, "second": {"300 K": -284, "600 K": -117, "900 K": -64}, "third": {"300 K": -275, "600 K": -172, "900 K": -125}}, "undoped_conductivity_over_relaxation_time_1e18_per_ohm_m_s": {"300 K": 0.046, "600 K": 0.77, "900 K": 2.6}, "undoped_conductivity_over_relaxation_time_by_axis_1e18_per_ohm_m_s": {"best conducting": {"300 K": 0.084, "600 K": 1.4, "900 K": 4.7}, "second": {"300 K": 0.029, "600 K": 0.51, "900 K": 1.8}, "third": {"300 K": 0.025, "600 K": 0.41, "900 K": 1.4}}, "undoped_carriers_of_each_sign_per_cm3": {"300 K": 1.8e+17, "600 K": 3.7e+18, "900 K": 1.5e+19}, "fermi_level_above_the_conduction_band_bottom_eV": {"300 K": [-0.04, 0.04, 0.2, 0.47], "600 K": [-0.06, -0.01, 0.17, 0.45], "900 K": [-0.05, -0.03, 0.13, 0.43]}, "conductivity_mass_in_electron_masses": {"300 K": [0.21, 0.22, 0.27, 0.45], "600 K": [0.24, 0.25, 0.29, 0.45], "900 K": [0.29, 0.29, 0.32, 0.47]}, "seebeck_mass_in_electron_masses": {"300 K": [0.32, 0.33, 0.43, 1.4], "600 K": [0.38, 0.39, 0.52, 1.4], "900 K": [0.53, 0.54, 0.67, 1.4]}, "highest_power_factor_over_relaxation_time_1e10_W_per_m_K2_s": {"300 K": 10, "600 K": 40, "900 K": 76}, "doping_at_that_power_factor_per_cm3": {"300 K": 1e+21, "600 K": 1e+21, "900 K": 1e+21}, "seebeck_coefficient_at_that_power_factor_microvolt_per_K": {"300 K": -41, "600 K": -80, "900 K": -112}, "with_a_coefficient_of_at_least_100_microvolt_per_K": {"highest_power_factor_over_relaxation_time_1e10_W_per_m_K2_s": {"300 K": 3.7, "600 K": 27}, "doping_at_that_power_factor_per_cm3": {"300 K": 2e+19, "600 K": 3e+20}, "seebeck_coefficient_at_that_power_factor_microvolt_per_K": {"300 K": -125, "600 K": -100}}, "gap_of_these_bands_eV": 0.18}, "ground_state": {"method": "r²SCAN", "program": "dft", "energy_above_hull_meV_per_atom": 0, "magnetic_order": "none"}, "notes_on_the_results": {"notes": ["The undoped crystal's own electrons and holes change the coefficient by 10 μV/K or more up to 10¹⁸ per cm³ at 300 K, up to 10¹⁹ at 600 K and up to 10²⁰ at 900 K, and the second set's often at heavier doping and lower temperature too. Those values hang on the gap, and on giving electrons and holes the same relaxation time. r²SCAN usually makes a gap too narrow. HSE06 gives these bands a gap of 0.64 eV.", "The bands have a gap of 0.18 eV, against a gap of 0.18 eV without spin–orbit coupling.", "Within 0.3 eV of their bottom, the conduction bands have minima at a point near k = (0.33, 1, −0.33) (2 valleys) and at a point near k = (0.67, 0, −0.35) (2 valleys, in one spin–orbit branch, 0.30 eV higher). Here k is in the reciprocal axes of the conventional cell. Valleys with a barrier of under 15 meV between them count as one. Where the coupling parts the spins, a valley that is named for a point may lie beside it.", "The highest power factor is sought among the dopings of 10¹⁷ to 10²¹ per cm³ that give the coefficient the carriers' own sign, and leave the Fermi level within 0.5 eV of the gap. At 300, 600 and 900 K it is still rising at one of those limits. At 300 and 600 K its coefficient is under 100 μV/K in size, so the carriers' own conduction of heat would leave a poor thermoelectric.", "The remaining notes are on the crystal's structure and ground state.", "In r²SCAN, a gap as narrow as this crystal's is often half the real one, or less."]}, "run_times": {"this_property": ["r²SCAN+SOC single point with band energies, 4 runs (12 atoms, 100 k-points): from 41 s (bands at 63 k-points) to 1.8 min (bands at 260 k-points) on 16 vCPUs (AMD EPYC), summing to 5.0 min.", "BoltzTraP2, band interpolation and Boltzmann transport (12 atoms, 16 bands, 657 irreducible k-points): 40 s on 4 vCPUs (AMD EPYC).", "BoltzTraP2, band interpolation and search for valleys (12 atoms, 16 bands, 657 irreducible k-points): 33 s on 4 vCPUs (AMD EPYC).", "Together these used 85 vCPU-minutes."]}}